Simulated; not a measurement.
{"formula": "Rb2PdI2Br2", "space_group": "Pmm2", "property": "Bader charges", "method": {"name": "r²SCAN+rVV10, with Bader's analysis of the density", "program": "our DFT code", "known_error": "In our tests on over 100 crystals, our DFT code's and VASP's mean charges of an element differed by 0.01 e in the median, and by about 0.3 e at most, in perchlorates, where our DFT code's match a calculation with all the electrons."}, "notes": ["A Bader charge is not an oxidation state: in a salt it's usually smaller, and in an alloy it also counts how the atoms share the space.", "Our own script averages the atoms' charges, and gives any maximum of the density on a bond between two like atoms of a non-metal or metalloid to those atoms.", "The values leave out spin–orbit coupling.", "The remaining notes are on the crystal's structure and ground state.", "In our tests on compounds of Rh, Ir, Pd, Pt or Au with oxygen or a halogen, the gap in r²SCAN+rVV10 was typically 30 to 50% narrower than HSE06's, which may itself be too wide.", "With spin–orbit coupling a gap in r²SCAN+rVV10 is usually too narrow, so it needn't be nearer the real one than the gap without."], "structure": {"cell": {"a": 4.578, "b": 7.801, "c": 7.794}, "sites": [["Rb", "1a", 0, 0, 0], ["Rb", "1b", 0, 0.5, 0.4391], ["Pd", "1c", 0.5, 0, 0.4709], ["I", "2h", 0.5, 0.2363, 0.7071], ["Br", "2h", 0.5, 0.2262, 0.2439]], "relaxed_in": "r²SCAN+rVV10", "starting_structure": "a calculated one from the Open Quantum Materials Database"}, "values": {"mean_charges_e": {"Rb": 0.84, "Pd": 0.3, "I": -0.41, "Br": -0.58}, "mean_basin_volumes_Å3": {"Rb": 28.4, "Pd": 25.4, "I": 48.5, "Br": 39.1}}, "ground_state": {"method": "r²SCAN+rVV10", "program": "our DFT code", "energy_above_hull_meV_per_atom": 46, "magnetic_order": "none"}, "notes_on_the_results": {"notes": ["The basins leave out 8% of the cell, where the density is under 0.001 electrons per bohr³."]}, "run_times": {"this_property": ["Our DFT code, r²SCAN+rVV10 single point with Bader charges (7 atoms, 128 k-points): 35 s on 4 vCPUs (Intel Xeon)."]}}